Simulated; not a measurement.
{"material": "amorphous Si₅₅B₄₅ oxynitride with 55% N", "family": "silicate glasses and oxynitrides", "design": {"base": "Si", "second": "B", "second_percent": 45, "third": null, "third_percent": 0, "fourth": null, "fourth_percent": 0, "nitrogen": 55}, "nominal_atomic_percent": {"B": 18.81, "N": 32.01, "O": 26.19, "Si": 22.99}, "method": "One cell of this glass, which learned potentials quenched from the melt and DFT then relaxed. One cell's values scatter about the glass's. Springs kept the hot anions from pairing. So fast a quench leaves more disorder than a real glass has, and the composition may really crystallise or unmix. VASP then calculated the cells in r²SCAN+rVV10 at one k-point, without spin. A cell counts as relaxed if no force is over 0.15 eV/Å. A learned potential proposes how the ions follow a strain or a field, and directions in which it slides are pinned. That can leave one cell's modulus a fifth too high. The moduli are Voigt's averages, an upper bound. Neighbours are counted within 1.32 times the cation's usual distance to its three nearest anions, and their means are over the cations. The mean bond length averages each kind of bond's median. The formation energy is from the elements' crystals and molecules, whose runs had their own cutoff and k-meshes, with no correction. The electrons' responses are plain r²SCAN's. The spectrum is of independent electrons on a finer mesh, with the empty bands raised by HSE06's shift. Tauc's line is fitted where α is 30,000 to 200,000 per cm, and no gap is given where it ends well below the cells' lowest transitions. The index is at 633 nm, from ε∞ in a finite field, with that spectrum's dispersion.", "check_against_measurements": {"summary": "Against measurements on dense films and bulk glasses of oxides and oxynitrides, this method's mean error, and its root-mean-square error in a change, were: density 1% low and 5% (45 cases); Young's modulus 18% low and 21% (29 cases); index 1% high and 3% (34 cases); dielectric constant κ 3% low and 37% (76 cases); Tauc gap 13% low and 23% (31 cases, and 1 with no value). Over amorphous materials of all sorts, they were 1% high and 2% for 50 bond lengths, and 1% high and 13% for 53 coordination numbers. No formation energy or thermal conductivity was compared.", "properties": {"density": {"bar": "met", "least_change_taken_as_resolved": "12%"}, "Young's modulus": {"bar": "missed, with an error in a change of 21% (23% among films), against a bar of 11% and 64% for predicting no change", "least_change_taken_as_resolved": "26%"}, "refractive index": {"bar": "missed, with an error in a change of 4.1% among films, against a bar of 3.5% and 19% for predicting no change", "least_change_taken_as_resolved": "7%"}, "dielectric constant κ": {"bar": "missed, with an error in a change of 37% (45% among films), against a bar of 15% and 90% for predicting no change", "least_change_taken_as_resolved": "57%"}, "Tauc gap": {"bar": "missed, with an error in a change of 23%, against a bar of 9% and 39% for predicting no change", "least_change_taken_as_resolved": "26%"}, "mean bond length": {"bar": "missed, with an error in a change of 2.7% among films, against a bar of 2% and 22% for predicting no change", "least_change_taken_as_resolved": "4%"}, "mean coordination number": {"bar": "missed, with an error in a change of 13% (15% among films), against a bar of 10% and 69% for predicting no change", "least_change_taken_as_resolved": "17%"}}}, "caution": "Some of these results are doubtful; see the notes after them.", "atoms_in_the_cell": {"B": 19, "N": 33, "O": 27, "Si": 24}, "density_g_per_cm3": 2.441, "youngs_modulus_gpa": 132.748, "mean_coordination": 3.535, "mean_bond_length_angstrom": 1.593, "formation_energy_ev_per_atom": -1.737, "static_dielectric_constant": 5.325, "refractive_index": 1.737, "tauc_gap_ev": 4.568, "bulk_modulus_gpa": 87.87, "shear_modulus_gpa": 53.175, "electronic_dielectric_constant": 2.952, "hse06_gap_between_levels_at_gamma_ev": 4.283, "failures": [], "structure_from_the_learned_potential": {"cubic_cell_side_angstrom": 10.64, "positions_angstrom": {"B": [[5.001, 1.464, 0.703], [8.203, 7.604, 3.878], [1.249, 9.755, 8.511], [2.936, 6.388, 9.768], [1.779, 7.048, 2.789], [6.971, 2.774, 0.696], [7.727, 7.928, 9.027], [7.585, 5.107, 0.867], [7.525, 0.501, 0.478], [1.254, 0.06, 0.108], [9.659, 0.097, 1.365], [6.073, 4.805, 6.656], [3.706, 3.586, 0.513], [3.36, 6.419, 4.585], [10.257, 2.573, 8.856], [1.503, 6.62, 5.126], [6.793, 1.766, 9.161], [9.234, 6.109, 7.837], [2.234, 4.517, 6.412]], "N": [[8.903, 10.234, 6.948], [4.535, 6.403, 3.776], [6.352, 6.01, 5.894], [9.795, 1.552, 8.066], [2.048, 10.317, 9.588], [4.106, 3.957, 9.767], [6.731, 1.405, 7.756], [1.907, 4.708, 7.902], [2.838, 4.258, 1.473], [8.131, 7.053, 7.976], [2.584, 5.817, 5.617], [0.919, 3.875, 5.616], [1.724, 5.864, 10.186], [7.673, 0.741, 9.758], [4.235, 2.468, 1.33], [8.201, 7.989, 5.293], [1.587, 10.061, 3.377], [3.495, 3.613, 6.664], [6.593, 2.934, 9.941], [10.638, 3.547, 9.61], [0.705, 6.12, 2.346], [4.038, 0.226, 7.639], [10.396, 1.328, 5.186], [2.202, 7.491, 4.146], [10.122, 0.841, 2.471], [10.501, 10.28, 0.272], [1.755, 2.285, 3.277], [6.472, 5.508, 10.626], [9.054, 5.42, 6.557], [1.21, 10.352, 7.179], [2.795, 7.083, 1.791], [4.127, 6.847, 9.656], [7.66, 3.722, 1.461]], "O": [[4.618, 0.708, 10.287], [0.199, 6.401, 5.099], [6.462, 1.383, 1.116], [0.394, 8.738, 8.805], [7.087, 6.971, 3.416], [8.275, 10.466, 1.344], [10.202, 6.035, 8.751], [4.157, 8.99, 3.115], [8.586, 8.749, 9.682], [2.638, 2.109, 8.895], [3.278, 9.578, 5.506], [1.813, 0.873, 1.036], [4.067, 3.356, 4.015], [9.271, 7.751, 3.048], [5.965, 3.654, 5.956], [6.613, 4.502, 3.614], [9.259, 4.509, 3.985], [2.353, 1.487, 5.705], [8.601, 5.92, 1.276], [5.031, 1.391, 5.528], [10.341, 7.669, 0.586], [6.011, 4.841, 8.016], [8.12, 2.221, 3.711], [8.29, 10.418, 4.343], [6.375, 9.89, 6.218], [6.44, 8.041, 9.457], [5.453, 7.615, 1.282]], "Si": [[1.228, 0.783, 2.582], [3.382, 0.686, 9.159], [9.84, 6.814, 1.844], [7.91, 9.613, 5.699], [7.987, 3.745, 3.239], [8.292, 0.665, 8.136], [5.556, 0.541, 6.818], [7.832, 6.693, 6.349], [4.558, 2.955, 5.528], [4.323, 7.545, 2.415], [5.758, 4.377, 9.532], [2.73, 0.112, 6.466], [9.223, 1.033, 3.924], [3.118, 3.578, 8.339], [1.958, 5.68, 1.211], [10.113, 8.802, 10.136], [5.601, 7.038, 10.4], [1.189, 2.333, 4.932], [0.735, 4.961, 9.067], [3.186, 3.033, 2.684], [10.178, 4.901, 5.338], [10.377, 0.515, 6.725], [6.112, 5.924, 4.203], [2.787, 9.217, 4.002]]}}, "structure_relaxed_by_dft": {"cubic_cell_side_angstrom": 10.646, "positions_angstrom": {"B": [[5.006, 1.458, 0.713], [8.206, 7.616, 3.882], [1.256, 9.762, 8.516], [2.947, 6.371, 9.755], [1.776, 7.071, 2.785], [6.974, 2.774, 0.705], [7.729, 7.944, 9.03], [7.595, 5.114, 0.867], [7.54, 0.488, 0.489], [1.257, 0.065, 0.1], [9.667, 0.087, 1.364], [6.077, 4.787, 6.664], [3.704, 3.578, 0.518], [3.363, 6.429, 4.585], [10.261, 2.586, 8.861], [1.51, 6.618, 5.124], [6.784, 1.76, 9.181], [9.237, 6.129, 7.833], [2.245, 4.522, 6.412]], "N": [[8.909, 10.244, 6.954], [4.534, 6.402, 3.769], [6.332, 5.998, 5.902], [9.802, 1.555, 8.073], [2.06, 10.317, 9.596], [4.104, 3.959, 9.781], [6.718, 1.372, 7.785], [1.913, 4.723, 7.899], [2.841, 4.261, 1.484], [8.121, 7.065, 7.976], [2.592, 5.813, 5.609], [0.913, 3.878, 5.617], [1.735, 5.851, 10.191], [7.694, 0.755, 9.78], [4.237, 2.464, 1.343], [8.196, 7.991, 5.298], [1.6, 10.061, 3.331], [3.508, 3.615, 6.667], [6.583, 2.932, 9.962], [0.002, 3.562, 9.609], [0.705, 6.131, 2.348], [4.036, 0.236, 7.642], [10.404, 1.323, 5.182], [2.205, 7.503, 4.144], [10.124, 0.839, 2.467], [10.51, 10.289, 0.265], [1.752, 2.288, 3.276], [6.484, 5.518, 10.631], [9.045, 5.426, 6.56], [1.213, 10.372, 7.19], [2.802, 7.086, 1.794], [4.133, 6.851, 9.669], [7.668, 3.727, 1.463]], "O": [[4.623, 0.713, 10.294], [0.203, 6.406, 5.112], [6.473, 1.383, 1.131], [0.409, 8.738, 8.813], [7.097, 6.961, 3.427], [8.28, 10.434, 1.346], [10.213, 6.057, 8.743], [4.16, 8.994, 3.117], [8.602, 8.762, 9.671], [2.647, 2.117, 8.899], [3.268, 9.594, 5.503], [1.8, 0.905, 1.02], [4.064, 3.358, 4.024], [9.273, 7.772, 3.045], [5.982, 3.625, 5.972], [6.605, 4.492, 3.624], [9.251, 4.526, 3.988], [2.36, 1.501, 5.708], [8.613, 5.924, 1.282], [5.03, 1.378, 5.522], [10.343, 7.673, 0.586], [6.014, 4.822, 8.026], [8.126, 2.223, 3.712], [8.297, 10.418, 4.347], [6.38, 9.889, 6.222], [6.446, 8.063, 9.472], [5.467, 7.62, 1.286]], "Si": [[1.225, 0.795, 2.569], [3.384, 0.688, 9.167], [9.846, 6.821, 1.851], [7.916, 9.614, 5.704], [7.986, 3.749, 3.237], [8.302, 0.657, 8.153], [5.555, 0.532, 6.819], [7.81, 6.693, 6.355], [4.569, 2.947, 5.529], [4.331, 7.547, 2.413], [5.76, 4.379, 9.548], [2.729, 0.124, 6.469], [9.228, 1.03, 3.922], [3.126, 3.591, 8.344], [1.967, 5.689, 1.216], [10.126, 8.808, 10.141], [5.608, 7.046, 10.406], [1.186, 2.337, 4.932], [0.735, 4.979, 9.065], [3.188, 3.035, 2.686], [10.175, 4.909, 5.343], [10.382, 0.521, 6.729], [6.106, 5.919, 4.204], [2.785, 9.226, 3.998]]}}, "notes_on_the_results": {"known_limit": "Over the 6 cells of amorphous Si₅₅B₄₅ oxynitride with 55% N, 16 of the 115 B atoms have only two neighbours. The learned potential's fast quench often leaves such atoms, so boron's coordination here, and the properties that depend on it, needn't be a real glass's."}, "run_times": ["melt and quench on the learned potential PET-MAD-S 1.6 (with VASP's single points, to correct its pressure), 6 runs (98 to 105 atoms): 2,817 to 6,880 s each on 4 vCPUs (AMD EPYC, Intel Xeon).", "r²SCAN+rVV10 relaxation in VASP, 6 runs (98 to 105 atoms): 265 to 497 s each on 16 vCPUs (AMD EPYC).", "r²SCAN response to a field in VASP, 4 runs (98 to 103 atoms): 1,082 to 2,318 s each on 16 vCPUs (AMD EPYC).", "r²SCAN+rVV10 force constants in VASP, 4 runs (98 to 103 atoms): 363 to 1,189 s each on 16 vCPUs (AMD EPYC).", "r²SCAN+rVV10 elastic constants in VASP, 6 runs (98 to 105 atoms): 460 to 889 s each on 16 vCPUs (AMD EPYC, Intel Xeon).", "HSE06 levels in VASP, 4 runs (98 to 103 atoms): 104 to 277 s each on 16 vCPUs (AMD EPYC).", "r²SCAN optical spectrum in VASP, 4 runs (98 to 103 atoms): 416 to 762 s each on 16 vCPUs (AMD EPYC, Intel Xeon)."]}